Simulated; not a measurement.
{"formula": "AlCr3VS8", "space_group": "R3m", "property": "phonon spectrum", "method": {"name": "harmonic phonons by finite displacements in r²SCAN", "program": "The DFT code for the forces and phonopy 4.13 for the interpolation, with our own scripts for the force constants and sums", "known_error": "In our tests of r²SCAN on magnetic insulators, mostly with a U, the highest optical frequency at Γ, without any longitudinal shift, was typically 1% from the measured one and at worst 35% (17 crystals), and the entropy, which lacks the spins' part, up to 22% too low (4)."}, "notes": ["The force constants are from frozen waves at 6 distinct wavevectors, on a superlattice that is at least 13 Å across.", "Its magnetic state has less symmetry than its space group, as has any distortion that comes with it, which can split modes, and where it makes two kinds of one named point, the softer is listed.", "The LO–TO splitting is from Born charges and ε∞ found by perturbation theory with PBEsol+U, on the crystal as relaxed in PBEsol+U, with a U of 2.8 eV on Cr and 2.4 eV on V, so the longitudinal modes and the highest frequency are less sure than the rest.", "The optical frequencies at Γ are without the shift of the longitudinal modes.", "The sums over the modes are given whether or not the crystal survives to each temperature, and leave out anharmonicity, thermal expansion and the spins' part.", "An instability between the calculated wavevectors could be missed, as could a weak one to a uniform strain.", "The Debye temperature is that of a Debye spectrum with the same mean frequency, and can lie far from the usual one, which rests on the sound waves.", "The dispersion's lines are in the reciprocal axes of the conventional cell, and run from Γ up to the wave that doubles the primitive cell. A point with * is interpolated, which is least sure for the lowest branches, and can make a real mode imaginary. At ζ = 0 the longitudinal modes have their shift for that direction. The moments make some equivalent directions unlike. Each line is only one of those, and its indices don't say which.", "Wavevectors q are in the reciprocal axes of the conventional cell.", "The remaining notes are on the crystal's structure and ground state.", "r²SCAN can choose the wrong magnetic order, or give one to a crystal that really has none."], "caution": "The crystal's structure or ground state is in some doubt; see the notes after the results.", "values": {"has_imaginary_modes": false, "highest_frequency_cm-1": 458, "optical_frequencies_at_gamma_cm-1": [114, 131, 135, 146, 154, 155, 176, 187, 208, 214, 221, 227, 230, 238, 246, 253, 259, 261, 286, 295, 303, 303, 308, 312, 313, 317, 327, 328, 375, 387, 393, 401, 411, 422, 429, 438], "highest_longitudinal_frequency_at_gamma_cm-1": 451, "frequencies_at_zone_boundary_cm-1": {"q = (1/2, 0, 1/2)": [71, 77, 112, 118, 121, 136, 140, 154, 160, 168, 185, 195, 197, 232, 239, 244, 250, 252, 257, 261, 262, 286, 291, 292, 295, 302, 313, 314, 320, 329, 333, 363, 369, 386, 393, 418, 418, 428, 458], "q = (0, 0, 3/2)": [74, 77, 99, 117, 125, 143, 149, 164, 165, 170, 185, 198, 217, 227, 244, 249, 251, 253, 254, 256, 266, 287, 289, 296, 297, 301, 306, 312, 324, 326, 327, 353, 384, 393, 393, 403, 420, 436, 454], "q = (0, 1/2, 1)": [84, 98, 108, 112, 126, 131, 152, 154, 162, 165, 192, 213, 216, 222, 236, 239, 247, 255, 264, 268, 277, 284, 286, 287, 297, 302, 305, 306, 324, 325, 340, 362, 369, 379, 397, 404, 417, 430, 458]}, "dispersion_cm-1": {"(ζ, 0, 0)": {"ζ = 0": [0, 0, 0, 118, 131, 135, 146, 153, 157, 176, 187, 208, 214, 221, 227, 230, 238, 246, 253, 259, 265, 287, 295, 303, 303, 311, 312, 316, 317, 328, 335, 375, 387, 393, 401, 412, 429, 431, 444], "ζ = 3/4*": [72, 86, 112, 119, 124, 132, 143, 155, 163, 169, 187, 204, 215, 223, 235, 240, 247, 253, 260, 263, 271, 286, 291, 295, 298, 303, 307, 309, 320, 327, 334, 359, 381, 384, 398, 408, 423, 435, 450], "ζ = 3/2": [94, 96, 112, 116, 125, 144, 153, 158, 171, 184, 186, 191, 202, 208, 225, 244, 249, 255, 263, 268, 278, 285, 288, 293, 298, 300, 309, 311, 317, 331, 335, 365, 368, 380, 401, 403, 422, 428, 455]}, "(ζ, ζ, 0)": {"ζ = 0": [0, 0, 0, 116, 131, 135, 146, 154, 156, 176, 188, 208, 214, 221, 227, 230, 238, 246, 253, 259, 262, 290, 296, 303, 303, 309, 312, 316, 317, 327, 339, 375, 387, 393, 401, 413, 425, 430, 448], "ζ = 1/3*": [89, 101, 112, 116, 125, 138, 144, 153, 164, 169, 183, 195, 211, 222, 230, 243, 247, 254, 262, 268, 274, 282, 287, 290, 297, 304, 307, 314, 319, 329, 338, 362, 367, 380, 398, 412, 422, 429, 454], "ζ = 1/2": [94, 96, 112, 116, 125, 144, 153, 158, 171, 184, 186, 191, 202, 208, 225, 244, 249, 255, 263, 268, 278, 285, 288, 293, 298, 300, 309, 311, 317, 331, 335, 365, 368, 380, 401, 403, 422, 428, 455]}, "(0, 0, ζ)": {"ζ = 0": [0, 0, 0, 114, 131, 135, 146, 154, 155, 176, 187, 208, 214, 221, 227, 230, 238, 246, 253, 260, 261, 289, 303, 303, 307, 308, 312, 313, 318, 327, 331, 376, 387, 393, 401, 411, 422, 437, 445], "ζ = 3/4*": [46, 49, 90, 110, 128, 130, 145, 158, 163, 172, 190, 210, 211, 221, 234, 241, 242, 253, 254, 256, 261, 286, 297, 300, 302, 308, 310, 311, 321, 326, 329, 364, 387, 394, 396, 406, 422, 436, 450], "ζ = 3/2": [74, 77, 99, 117, 125, 143, 149, 164, 165, 170, 185, 198, 217, 227, 244, 249, 251, 253, 254, 256, 266, 287, 289, 296, 297, 301, 306, 312, 324, 326, 327, 353, 384, 393, 393, 403, 420, 436, 454]}}, "density_of_states": {"bin_width_cm-1": 25, "percent_of_modes": [0, 0, 2, 3, 6, 7, 7, 5, 5, 9, 9, 11, 11, 5, 4, 6, 6, 3, 2]}, "mean_frequency_cm-1": 261, "mean_frequency_by_element_cm-1": {"Al": 321, "Cr": 227, "V": 218, "S": 271}, "debye_temperature_of_the_mean_frequency_K": 500, "widest_gap_cm-1": 11, "branch_groups": [{"branches": 31, "range_cm-1": [0, 342], "kinetic_energy_percent": {"S": 61, "Cr": 26}}, {"branches": 8, "range_cm-1": [353, 458], "kinetic_energy_percent": {"S": 62, "Al": 19, "Cr": 11}}], "zero_point_energy_meV_per_atom": 48.5, "vibrational_free_energy_meV_per_atom": {"50 K": 48, "100 K": 47, "200 K": 36, "298 K": 16, "600 K": -85, "1000 K": -276}, "vibrational_entropy_J_per_K_mol_atoms": {"50 K": 1.2, "100 K": 5.3, "200 K": 15.3, "298 K": 23.4, "600 K": 39.5, "1000 K": 51.9}, "isochoric_heat_capacity_J_per_K_mol_atoms": {"50 K": 3.0, "100 K": 9.9, "200 K": 18.5, "298 K": 21.6, "600 K": 24.0, "1000 K": 24.6}, "isochoric_specific_heat_at_298_K_J_per_g_K": 0.573, "mean_on_site_force_constant_N_per_m": {"Al": 187, "Cr": 186, "V": 181, "S": 155}, "rms_displacement_along_one_axis_at_298_K_Å": {"Al": 0.08, "Cr": 0.079, "V": 0.088, "S": 0.082}, "rms_displacement_along_one_axis_at_0_K_Å": {"Al": 0.049, "Cr": 0.042, "V": 0.045, "S": 0.048}, "rms_displacement_by_axis_at_298_K_Å": {"Al": {"c": 0.078, "perpendicular to c": 0.081}, "Cr": {"c": 0.079, "perpendicular to c": 0.079}, "V": {"c": 0.077, "perpendicular to c": 0.093}, "S": {"c": 0.082, "perpendicular to c": 0.082}}}, "structure": {"cell": {"a": 6.978, "c": 16.875}, "sites": [["Al", "3a", 0, 0, 0], ["Cr", "9b", 0.1568, 0.8432, 0.4587], ["V", "3a", 0, 0, 0.6041], ["S", "3a", 0, 0, 0.3776], ["S", "3a", 0, 0, 0.8659], ["S", "9b", 0.1547, 0.8453, 0.7087], ["S", "9b", 0.1701, 0.8299, 0.2054]], "relaxed_in": "r²SCAN", "starting_structure": "a calculated one, made by putting other elements into a structure from the Materials Project or the Crystallography Open Database and relaxing it with the learned potential PET-OMat"}, "ground_state": {"method": "r²SCAN", "program": "dft", "energy_above_hull_meV_per_atom": 6, "magnetic_order": "antiferromagnetic"}, "notes_on_the_results": {"notes": ["The zone's boundary is listed only where a wave doubles the cell. The softest mode there has 44% of its kinetic energy on S, 29% on Cr and 25% on V, and moves the atoms mostly perpendicular to c. V moves furthest.", "The forces are those of its calculated antiferromagnetic order at 0 K.", "The remaining notes are on the crystal's structure and ground state.", "In its magnetic order, a distortion strains the crystal by up to 0.5% and shifts atoms by up to 0.03 Å, which is averaged out in the structure that is given.", "Without a U, the gap in r²SCAN of a compound with moments on an open d shell can be several times too narrow."]}, "run_times": {"this_property": ["r²SCAN single point, 194 runs (spin-polarised): from 60 s (26 atoms, 108 k-points) to 6.0 min (52 atoms, 54 k-points) on 16 vCPUs, summing to 9.9 h.", "PBEsol+U single point, 2 runs (26 atoms, 24 k-points, spin-polarised): 24 to 29 s each on 4 vCPUs (AMD EPYC).", "PBEsol+U single point, 2 runs (26 atoms, spin-polarised): 28 s (120 k-points) and 36 s (96 k-points) on 16 vCPUs (AMD EPYC).", "PBEsol+U search for the lowest filling of the orbitals (26 atoms, 9 k-points, spin-polarised, light settings): 2.0 min on 4 vCPUs (AMD EPYC).", "PBEsol+U relaxation (26 atoms, 50 k-points, spin-polarised, 7 steps): 33 s on 16 vCPUs (AMD EPYC).", "PBEsol+U single point with band energies, 2 runs (26 atoms, 96 k-points, spin-polarised): 35 s (bands at 5 k-points) and 60 s (bands at 78 k-points) on 16 vCPUs (AMD EPYC).", "PBEsol+U DFPT permittivity and Born charges with their ground state (26 atoms, 96 k-points, further k-points of its own for the field's response, spin-polarised): 7.3 min on 16 vCPUs (AMD EPYC).", "phonopy, phonon spectrum and thermal properties from given force constants (13 atoms): 4 s on 4 vCPUs (AMD EPYC).", "phonopy, phonon density of states from given force constants (13 atoms): 3 s on 4 vCPUs (AMD EPYC).", "phonopy, phonon dispersion from given force constants (13 atoms): 2 s on 4 vCPUs (AMD EPYC).", "Together these used 161 vCPU-hours."]}}